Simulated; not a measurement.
{"material": "amorphous SiO₂/largely crystalline HfO₂ with an oxide layer of 75% Ba and 25% Tb", "family": "dipole layers between amorphous silica and largely crystalline hafnia", "design": {"dopant": "Tb", "codopant": "Ba", "share": 75}, "added_cations_1e14_per_cm2": {"Ba": 5.44, "Tb": 1.81}, "method": "Learned potentials made this structure. NEP89 quenched the two films, and PET-MAD relaxed them, and then, with every mass set to 25 u, melted the middle of the stack at 5000 K, held it at 3200 K for 4.5 ps, cooled it to 1400 K in 9 ps and then to 100 K, and relaxed it. r²SCAN in our DFT code at 500 eV (PAW, Γ point, dipole correction) then relaxed it for up to 12 steps, towards 0.12 eV/Å. Atoms tagged 0 stayed where the potentials put them, and those tagged 2 moved as one body. The undoped stacks' and crystalline oxides' values were calculated beforehand in our DFT code, with the same PAW files. A threshold shift is the vacuum step of a blank, which is the same stack with a layer of HfO₂, less this stack's. The learned potential is poor for open 4f shells, so it melted Y in place of Tb, and only the DFT relaxation tells the two apart. There Tb is trivalent, with its 4f electrons held in the core, so their levels are left out of the gap.", "check_against_measurements": "This method missed its check: for six elements, differences between mean shifts were 0.32 V off, where 0.25 was allowed and predicting no change gives 0.44. That supports a large change's direction, and not its size. The other quantities are unchecked. No measured shift was compared for Ba. No measured shift was compared for Tb.", "limits": "There is no silicon channel, gate metal or fixed charge, and the layer was put at the interface by hand. The potentials have no explicit long-range electrostatics. PET-MAD's energies favour large dipoles more than r²SCAN's do, so it probably exaggerates differences between layers. The slab's free faces can set its gap. The melt's height is fixed by an assumed volume for each oxide, which the added thickness mostly repeats.", "note": "This is one small glass. Its step scatters from glass to glass by 0.6 to 1.2 V, depending on the layer, so only the mean of many is a prediction. A state's shares are as our DFT code divides it among the atoms, and another division would give other shares.", "caution": "Some of these results are doubtful; see the notes after them.", "zero_of_the_shifts": "The blank only adds HfO₂ to HfO₂, which should shift nothing, yet its vacuum step lies 0.26 ± 0.05 V from that of the stack with no layer, for an unknown cause. So the zero of these shifts is unsure by about that much, and those from the blank were mostly more negative than the measured ones.", "threshold_shift_of_all_cells_V": {"mean": -1.059, "standard_error": 0.084, "cells": 127, "mean_from_the_stack_with_no_layer": -0.798}, "r2SCAN": {"vacuum_step_hafnia_less_silica_eV": -2.337, "slab_gap_eV": 2.34, "highest_filled_state_shares": {"Si": 0.03, "O": 0.95, "Hf": 0.0, "Ba": 0.01, "Tb": 0.0}, "lowest_empty_state_shares": {"Si": 0.0, "O": 0.4, "Hf": 0.6, "Ba": 0.0, "Tb": 0.0}, "threshold_shift_V": 0.736, "largest_force_left_eV_per_angstrom": 0.086, "dopants": {"Ba": {"effective_coordination_number": 5.44, "oxygen_bond_angstrom": 2.72, "share_of_its_oxygens_on_Si": 0.61, "share_of_its_oxygens_on_Hf": 0.36}, "Tb": {"effective_coordination_number": 4.74, "oxygen_bond_angstrom": 2.24, "share_of_its_oxygens_on_Si": 0.4, "share_of_its_oxygens_on_Hf": 0.5}}, "Si_O_Si_bridges": 43, "oxygens_on_one_Si": 10, "O_O_bonds": 0}, "structure_from_the_learned_potentials": {"cell_angstrom": [10.5, 10.5, 29.0], "elements": "Si Si Si Si O Si O O O O O O O O Si O Si O O O O Si Si O Si O Si Si O Si O Si O O Si O O Si Si O Si O O O Si O Si O O O O O O O O Si O O O Si O O O O O O Si O O O Si O O O O Hf Hf Hf O O Hf O Hf O Hf O O Hf O O Hf Hf O O Hf Hf O O Hf Hf O O O O Hf O O Hf O Hf O O Hf O O O O O O O Hf O O O O Hf Hf O O O O O Hf Hf O O O O O O O O Hf Hf O O Ba Tb O O Ba O O Ba Ba O Tb Ba Ba O O", "tags": "10110101010010101001100110010000001010010001110011011111001011010101111012222222211112211112212111111122111221212121221211121121221112221212222211111111111111111", "positions_angstrom": [[5.323, 10.387, 11.605], [0.029, 0.477, 6.01], [4.89, 2.165, 13.611], [2.2, 1.822, 9.905], [0.359, 4.674, 5.371], [9.654, 2.66, 10.66], [9.82, 3.483, 7.393], [8.991, 1.383, 11.431], [0.684, 6.24, 7.581], [6.949, 10.144, 11.652], [0.181, 1.954, 5.359], [3.672, 9.9, 7.663], [9.116, 6.162, 12.29], [10.15, 7.222, 5.382], [3.876, 4.207, 9.128], [7.643, 7.976, 5.46], [10.372, 5.186, 11.846], [6.54, 6.491, 7.258], [8.519, 3.264, 5.09], [4.826, 10.261, 10.048], [1.214, 8.364, 11.771], [5.299, 6.483, 8.27], [2.772, 0.63, 7.061], [4.98, 3.77, 13.486], [8.462, 10.352, 11.218], [7.267, 3.893, 7.313], [9.726, 9.904, 8.531], [10.338, 6.132, 8.963], [4.418, 3.445, 7.762], [9.18, 8.419, 5.887], [9.658, 9.838, 5.211], [4.358, 3.107, 6.191], [4.987, 6.878, 5.18], [2.139, 1.494, 8.289], [8.906, 6.601, 13.899], [1.559, 10.446, 6.219], [4.597, 9.279, 12.499], [0.732, 6.16, 5.951], [6.57, 6.749, 5.67], [5.154, 7.957, 8.946], [3.713, 6.039, 5.842], [9.44, 8.628, 7.506], [3.912, 6.239, 7.446], [3.538, 1.496, 14.319], [4.096, 9.194, 9.079], [0.095, 7.569, 9.646], [8.556, 4.02, 8.268], [9.779, 0.637, 7.455], [5.175, 1.406, 12.193], [1.21, 5.258, 12.712], [2.232, 6.563, 5.449], [0.645, 2.457, 10.135], [5.271, 5.252, 9.377], [9.453, 9.524, 12.198], [8.523, 3.145, 9.617], [0.226, 8.904, 12.995], [7.074, 5.351, 5.02], [8.817, 5.601, 8.591], [9.737, 3.643, 11.98], [9.993, 3.36, 5.782], [0.151, 5.182, 10.245], [2.301, 0.757, 11.073], [3.708, 4.437, 5.494], [0.606, 9.931, 9.385], [3.584, 1.677, 6.102], [10.137, 7.765, 14.023], [7.146, 3.866, 5.688], [2.733, 5.218, 9.514], [2.764, 8.465, 9.738], [8.555, 10.004, 9.634], [1.207, 8.635, 10.151], [5.812, 2.971, 5.458], [0.764, 3.688, 16.733], [0.775, 6.67, 23.928], [7.779, 6.67, 23.92], [4.278, 0.051, 22.45], [6.028, 2.715, 23.55], [7.778, 0.053, 22.452], [6.028, 4.186, 22.158], [9.53, 6.714, 21.965], [9.527, 2.715, 23.557], [5.6, 7.772, 17.772], [4.274, 9.239, 18.128], [7.502, 2.573, 19.573], [9.835, 2.322, 16.7], [6.029, 6.714, 21.965], [9.528, 4.186, 22.166], [4.073, 4.281, 18.594], [5.755, 0.292, 18.04], [7.52, 7.171, 14.468], [0.851, 9.548, 18.641], [7.778, 5.301, 22.447], [7.774, 3.863, 23.978], [2.512, 5.681, 18.216], [0.778, 5.303, 22.453], [7.925, 4.301, 18.618], [4.201, 5.538, 20.294], [7.68, 7.943, 19.546], [0.792, 4.542, 18.571], [2.745, 1.485, 19.861], [6.0, 1.699, 14.769], [4.236, 3.627, 16.77], [2.524, 1.466, 21.968], [2.527, 9.439, 22.166], [9.342, 1.424, 19.867], [0.77, 0.52, 20.242], [2.564, 0.425, 18.204], [0.776, 0.053, 22.453], [6.03, 1.463, 21.967], [6.004, 6.857, 19.686], [2.524, 6.717, 21.969], [2.4, 8.334, 18.174], [4.278, 5.302, 22.449], [6.048, 5.138, 18.393], [4.28, 6.668, 23.923], [2.222, 3.29, 19.253], [9.527, 9.437, 22.161], [4.279, 3.86, 23.976], [4.277, 0.165, 20.331], [6.029, 9.435, 22.161], [6.061, 1.157, 19.826], [4.128, 9.752, 16.189], [7.831, 5.514, 20.322], [0.777, 1.42, 23.928], [9.76, 1.748, 14.913], [9.474, 7.104, 19.766], [2.528, 2.715, 23.553], [7.823, 0.17, 20.318], [7.776, 9.112, 23.978], [0.775, 9.113, 23.979], [0.795, 5.659, 20.303], [4.59, 2.54, 19.469], [2.538, 7.016, 19.861], [2.526, 7.965, 23.554], [4.278, 9.11, 23.977], [0.778, 3.863, 23.98], [0.796, 8.241, 20.186], [7.778, 1.42, 23.927], [4.306, 8.043, 19.934], [4.277, 1.418, 23.922], [2.528, 4.188, 22.164], [9.527, 1.466, 21.971], [6.028, 7.964, 23.55], [9.527, 7.964, 23.551], [9.911, 8.345, 18.06], [3.392, 7.14, 14.383], [1.304, 5.911, 15.28], [3.34, 9.271, 14.209], [3.458, 2.892, 10.062], [1.192, 9.832, 13.871], [5.338, 5.821, 15.297], [9.371, 5.299, 14.716], [9.501, 5.66, 18.285], [7.761, 8.894, 16.83], [3.423, 6.269, 11.66], [9.858, 0.656, 18.003], [4.56, 1.482, 16.353], [7.926, 3.234, 13.898], [1.283, 1.898, 13.139], [9.86, 3.184, 19.08], [8.148, 3.329, 16.842]]}, "structure_after_r2SCAN": {"cell_angstrom": [10.5, 10.5, 29.0], "elements": "Si Si Si Si O Si O O O O O O O O Si O Si O O O O Si Si O Si O Si Si O Si O Si O O Si O O Si Si O Si O O O Si O Si O O O O O O O O Si O O O Si O O O O O O Si O O O Si O O O O Hf Hf Hf O O Hf O Hf O Hf O O Hf O O Hf Hf O O Hf Hf O O Hf Hf O O O O Hf O O Hf O Hf O O Hf O O O O O O O Hf O O O O Hf Hf O O O O O Hf Hf O O O O O O O O Hf Hf O O Ba Tb O O Ba O O Ba Ba O Tb Ba Ba O O", "tags": "10110101010010101001100110010000001010010001110011011111001011010101111012222222211112211112212111111122111221212121221211121121221112221212222211111111111111111", "positions_angstrom": [[5.357, 10.361, 11.534], [0.029, 0.477, 6.01], [4.969, 2.119, 13.573], [2.226, 1.822, 9.892], [0.359, 4.674, 5.371], [9.673, 2.657, 10.651], [9.82, 3.483, 7.393], [9.009, 1.383, 11.421], [0.684, 6.24, 7.581], [6.974, 10.131, 11.655], [0.181, 1.954, 5.359], [3.672, 9.9, 7.663], [9.185, 6.177, 12.237], [10.15, 7.222, 5.382], [3.881, 4.206, 9.123], [7.643, 7.976, 5.46], [10.421, 5.172, 11.809], [6.54, 6.491, 7.258], [8.519, 3.264, 5.09], [4.881, 10.291, 9.974], [1.246, 8.402, 11.777], [5.299, 6.483, 8.27], [2.772, 0.63, 7.061], [5.105, 3.716, 13.429], [8.481, 10.355, 11.214], [7.267, 3.893, 7.313], [9.726, 9.904, 8.531], [10.345, 6.128, 8.955], [4.418, 3.445, 7.762], [9.18, 8.419, 5.887], [9.658, 9.838, 5.211], [4.358, 3.107, 6.191], [4.987, 6.878, 5.18], [2.139, 1.494, 8.289], [8.953, 6.614, 13.828], [1.559, 10.446, 6.219], [4.622, 9.202, 12.353], [0.732, 6.16, 5.951], [6.57, 6.749, 5.67], [5.156, 7.95, 8.956], [3.713, 6.039, 5.842], [9.44, 8.628, 7.506], [3.912, 6.239, 7.446], [3.618, 1.473, 14.304], [4.113, 9.2, 9.064], [0.13, 7.549, 9.67], [8.556, 4.02, 8.268], [9.779, 0.637, 7.455], [5.173, 1.358, 12.148], [1.258, 5.238, 12.674], [2.232, 6.563, 5.449], [0.672, 2.449, 10.149], [5.271, 5.25, 9.376], [9.46, 9.522, 12.197], [8.532, 3.141, 9.618], [0.25, 8.943, 12.986], [7.074, 5.351, 5.02], [8.817, 5.601, 8.591], [9.77, 3.642, 11.969], [9.993, 3.36, 5.782], [0.163, 5.148, 10.21], [2.336, 0.736, 11.042], [3.708, 4.437, 5.494], [0.609, 9.926, 9.38], [3.584, 1.677, 6.102], [10.171, 7.786, 14.008], [7.146, 3.866, 5.688], [2.732, 5.214, 9.504], [2.785, 8.483, 9.741], [8.56, 10.001, 9.634], [1.225, 8.643, 10.148], [5.812, 2.971, 5.458], [0.981, 3.518, 16.521], [1.003, 6.54, 23.683], [8.006, 6.54, 23.676], [4.506, -0.079, 22.205], [6.255, 2.586, 23.306], [8.005, -0.077, 22.207], [6.255, 4.056, 21.913], [9.757, 6.585, 21.72], [9.754, 2.585, 23.312], [5.819, 7.566, 17.512], [4.537, 9.043, 17.868], [7.721, 2.417, 19.358], [10.044, 2.157, 16.493], [6.256, 6.584, 21.72], [9.756, 4.057, 21.922], [4.296, 4.151, 18.34], [6.044, 0.036, 17.835], [7.557, 7.211, 14.335], [1.064, 9.388, 18.384], [8.006, 5.171, 22.203], [8.001, 3.733, 23.733], [2.718, 5.549, 17.989], [1.006, 5.173, 22.208], [8.163, 4.145, 18.4], [4.433, 5.388, 20.06], [7.905, 7.788, 19.313], [1.03, 4.37, 18.357], [2.955, 1.324, 19.593], [6.096, 1.614, 14.693], [4.364, 3.635, 16.495], [2.752, 1.337, 21.723], [2.754, 9.309, 21.922], [9.561, 1.261, 19.63], [1.0, 0.365, 19.999], [2.744, 0.306, 17.931], [1.003, -0.077, 22.209], [6.257, 1.333, 21.723], [6.241, 6.694, 19.443], [2.751, 6.588, 21.725], [2.635, 8.194, 17.948], [4.505, 5.172, 22.204], [6.284, 4.962, 18.18], [4.507, 6.538, 23.678], [2.481, 3.173, 19.104], [9.754, 9.308, 21.917], [4.506, 3.731, 23.731], [4.496, 0.053, 20.103], [6.256, 9.306, 21.916], [6.295, 0.987, 19.572], [4.351, 9.628, 15.985], [8.063, 5.371, 20.089], [1.004, 1.291, 23.684], [9.874, 1.658, 14.707], [9.704, 6.952, 19.507], [2.755, 2.585, 23.309], [8.045, 0.015, 20.086], [8.004, 8.982, 23.733], [1.002, 8.983, 23.734], [1.02, 5.522, 20.071], [4.818, 2.27, 18.897], [2.76, 6.878, 19.62], [2.754, 7.836, 23.31], [4.506, 8.98, 23.732], [1.005, 3.733, 23.736], [1.014, 8.107, 19.944], [8.005, 1.29, 23.682], [4.549, 7.89, 19.702], [4.504, 1.289, 23.678], [2.755, 4.058, 21.92], [9.754, 1.336, 21.726], [6.255, 7.834, 23.306], [9.754, 7.834, 23.306], [10.147, 8.166, 17.797], [3.393, 7.14, 14.255], [1.363, 5.918, 15.198], [3.362, 9.276, 14.067], [3.476, 2.889, 10.065], [1.194, 9.879, 13.874], [5.383, 5.842, 15.126], [9.38, 5.333, 14.693], [9.747, 5.488, 18.056], [7.985, 8.819, 16.51], [3.498, 6.34, 11.575], [10.048, 0.481, 17.776], [4.683, 1.401, 16.315], [7.971, 3.21, 13.856], [1.409, 1.993, 13.053], [10.09, 3.02, 18.872], [8.358, 3.155, 16.651]]}, "notes_on_the_results": {"known_limit": "Where our DFT code holds a lanthanide's 4f shell in the core, it uses pslibrary's PAW files with an added f projector. That projector was set by agreement with VASP, so a repeat in VASP isn't wholly independent. "}, "run_times": ["melt and quench of 2 cells with the learned potential PET-MAD, 64 runs (161 atoms): 2,252 to 5,806 s each on 4 vCPUs (AMD EPYC, Intel Xeon).", "r²SCAN relaxation in our DFT code, 127 runs (161 atoms): 147 to 1,047 s each on 16 vCPUs (AMD EPYC, Intel Xeon).", "HSE06 single point in our DFT code, 4 runs (161 atoms): 501 to 868 s each on 16 vCPUs (AMD EPYC, Intel Xeon)."]}